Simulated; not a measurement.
{"formula": "Nb3B3C", "space_group": "Cmcm", "property": "electric field gradients and quadrupole couplings", "method": {"name": "r²SCAN", "program": "dft", "known_error": "In our tests on 74 crystals, 83 quadrupole couplings of various elements lay typically 10% from the measured ones, and within 25% four times in five, though small ones can be far off."}, "notes": ["The gradients are for atoms at rest. Vzz is the tensor's principal value of largest size. A coupling is the size of eQVzz/h, for the isotope's tabulated quadrupole moment Q (Stone, IAEA, INDC(NDS)-0833, 2021). A site's number counts its element's sites in the structure's order."], "caution": "Some of these results are doubtful; see the notes after them.", "structure": {"cell": {"a": 3.264, "b": 28.693, "c": 3.132}, "sites": [["Nb", "4c", 0, 0.0468, 0.25], ["Nb", "4c", 0, 0.7125, 0.25], ["Nb", "4c", 0, 0.862, 0.25], ["B", "4c", 0, 0.421, 0.25], ["B", "4c", 0, 0.4845, 0.25], ["B", "4c", 0, 0.6125, 0.25], ["C", "4c", 0, 0.7876, 0.25]], "relaxed_in": "r²SCAN", "starting_structure": "a measured one from the Crystallography Open Database"}, "values": {"sites": {"Nb1": {"Vzz_1e21_V_per_m2": 4.15, "asymmetry": 0.47, "isotope": "93Nb", "quadrupole_coupling_size_MHz": 32.1, "highest_NQR_line_MHz": 5.25}, "Nb2": {"Vzz_1e21_V_per_m2": 0.66, "asymmetry": 0.31, "isotope": "93Nb", "quadrupole_coupling_size_MHz": 5.08, "highest_NQR_line_MHz": 0.84}, "Nb3": {"Vzz_1e21_V_per_m2": -6.41, "asymmetry": 0.34, "isotope": "93Nb", "quadrupole_coupling_size_MHz": 49.6, "highest_NQR_line_MHz": 8.19}, "B1": {"Vzz_1e21_V_per_m2": -0.32, "asymmetry": 0.73, "Vzz_axis": "along a", "isotope": "11B", "quadrupole_coupling_size_MHz": 0.317, "highest_NQR_line_MHz": 0.172}, "B2": {"Vzz_1e21_V_per_m2": -0.05, "asymmetry": 0.27, "Vzz_axis": "along a", "isotope": "11B", "quadrupole_coupling_size_MHz": 0.045, "highest_NQR_line_MHz": 0.023}, "B3": {"Vzz_1e21_V_per_m2": 0.45, "asymmetry": 0.63, "Vzz_axis": "along b", "isotope": "11B", "quadrupole_coupling_size_MHz": 0.438, "highest_NQR_line_MHz": 0.233}, "C": {"Vzz_1e21_V_per_m2": -0.91, "asymmetry": 0.08}}}, "ground_state": {"method": "r²SCAN", "program": "dft", "energy_above_hull_meV_per_atom": 0, "magnetic_order": "none"}, "notes_on_the_results": {"notes": ["By Löwdin's projections, B1's p orbital along the axis of Vzz holds 0.93 electrons, and the two across it 0.83 each on average; B2's p orbital along the axis of Vzz holds 0.91 electrons, and the two across it 0.84 each on average; B3's p orbital along the axis of Vzz holds 0.86 electrons, and the two across it 0.86 each on average. These counts move charge from anions to cations, so they compare only between sites with like neighbours, and to about 0.03 electron. So small an imbalance says little about the gradient.", "At Nb1, Nb2, Nb3 and C, a coarser mesh of k-points may change the gradient by up to a quarter, or by 0.04 × 10²¹ V/m² where it is small."]}, "run_times": {"this_property": ["r²SCAN single point with electric field gradients, 2 runs (14 atoms): 5 s (576 k-points) and 7 s (1,360 k-points) on 16 vCPUs (AMD EPYC).", "r²SCAN single point (14 atoms, 576 k-points): 12 s on 16 vCPUs (Intel Xeon).", "Together these used 6.4 vCPU-minutes."]}}